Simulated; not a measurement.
{"material": "amorphous Mg₃₅Si₃₀B₂₇Al₈ oxide", "nominal_atomic_percent": {"Al": 3.23, "B": 10.91, "Mg": 14.14, "O": 59.6, "Si": 12.12}, "how_its_cells_were_made": "The learned potential PET-MAD-S 1.6 cooled 6 melts of about 99 atoms (starting temperature 3900 to 4200 K) at 110 to 120 K/ps, with its pressure corrected to DFT's, to 45% of their starting temperature, and then to 300 K in a few ps. VASP, in r²SCAN+rVV10 without spin, then relaxed each glass's atoms and volume at 0 K. Springs kept the hot anions from pairing. So fast a quench leaves more disorder than a real glass has, and the composition may really crystallise or unmix.", "cell": "Number 1 of 6. One cell's values scatter about the glass's.", "atoms_in_the_cell": {"Al": 3, "B": 11, "Mg": 14, "O": 59, "Si": 12}, "structure": {"method": "A learned potential's quench, last relaxed in r²SCAN+rVV10 by our DFT code.", "cubic_cell_side_angstrom": 10.6, "positions_angstrom": {"Al": [[10.45, 10.41, 4.17], [1.52, 10.42, 8.84], [1.11, 9.72, 1.23]], "B": [[4.11, 8.47, 6.06], [0.78, 5.08, 8.61], [6.64, 3.38, 4.93], [5.05, 7.77, 8.33], [7.75, 10.16, 4.1], [3.82, 9.27, 1.51], [6.59, 6.72, 1.81], [3.56, 3.12, 2.3], [6.6, 6.18, 7.35], [1.68, 8.59, 5.5], [0.23, 6.06, 2.06]], "Mg": [[3.78, 1.11, 0.51], [2.23, 7.03, 7.7], [0.8, 3.01, 3.58], [3.24, 6.15, 1.5], [6.91, 2.07, 9.21], [6.0, 0.75, 6.08], [5.99, 3.68, 1.83], [8.99, 8.55, 1.84], [1.87, 3.93, 0.36], [4.73, 5.47, 3.9], [9.49, 3.38, 9.14], [5.97, 0.93, 2.59], [6.54, 9.36, 0.22], [5.82, 8.66, 3.53]], "O": [[7.78, 9.03, 3.34], [4.76, 10.59, 7.27], [0.59, 9.22, 5.16], [9.83, 1.5, 1.42], [8.86, 1.56, 9.61], [9.67, 3.52, 3.06], [2.22, 2.89, 2.26], [5.13, 9.81, 1.79], [6.43, 0.09, 4.29], [0.47, 0.09, 10.33], [7.17, 7.71, 1.09], [3.17, 0.04, 9.4], [1.25, 5.45, 1.48], [1.87, 5.09, 7.52], [7.05, 5.4, 1.5], [7.91, 6.52, 7.21], [2.78, 10.23, 1.49], [3.0, 6.43, 3.62], [8.89, 3.8, 0.6], [5.19, 8.81, 9.21], [7.85, 3.51, 8.03], [3.26, 2.72, 10.24], [6.0, 5.32, 6.49], [8.82, 0.19, 4.6], [4.1, 4.39, 2.3], [6.18, 4.07, 3.91], [5.69, 6.83, 2.8], [9.61, 7.75, 8.91], [9.91, 2.44, 6.85], [1.93, 2.69, 6.43], [5.15, 8.28, 5.31], [7.37, 2.22, 2.08], [0.32, 6.63, 3.34], [8.28, 5.74, 9.74], [1.44, 8.67, 8.63], [1.58, 7.16, 5.71], [3.66, 5.22, 10.34], [4.02, 7.81, 7.39], [0.53, 8.21, 0.53], [0.71, 3.94, 9.4], [7.45, 1.16, 7.22], [3.58, 8.02, 1.21], [0.01, 9.77, 2.55], [8.49, 9.96, 0.45], [5.82, 3.42, 10.4], [5.62, 2.82, 5.87], [5.91, 6.75, 8.4], [5.64, 0.56, 9.88], [0.61, 1.34, 4.75], [0.96, 0.5, 7.4], [1.18, 6.33, 9.33], [9.55, 6.29, 1.48], [2.92, 9.11, 5.71], [4.5, 2.08, 2.17], [10.11, 5.31, 7.91], [4.55, 3.74, 8.18], [1.33, 4.7, 4.86], [7.89, 3.07, 5.32], [3.71, 4.56, 5.78]], "Si": [[8.26, 2.49, 6.82], [0.66, 1.66, 6.37], [9.47, 0.59, 0.1], [2.16, 4.24, 6.21], [8.9, 2.74, 1.93], [8.46, 5.37, 0.68], [0.49, 7.76, 9.6], [4.36, 3.85, 9.84], [4.99, 4.07, 6.71], [1.58, 6.26, 4.3], [8.97, 6.35, 8.4], [4.66, 10.39, 8.82]]}}, "density": {"method": "The volume that VASP's r²SCAN+rVV10 gave after the learned potential's quench.", "known_error": "It was 4% from the measured density (root mean square) in 45 oxide glasses and dense films.", "g_per_cm3": 2.54}, "thermal_conductivity": {"method": "Calculated by the harmonic theory of Allen and Feldman, in r²SCAN+rVV10 without spin, by our plane-wave PAW DFT code. That relaxed the cell's atoms again at its volume, to 0.003 eV/Å, and found its force constants by perturbation theory, at 500 eV and Γ. They were interpolated to 4×4×4 wavevectors, with the long-ranged forces of the Born charges. A mode's diffusivity sums its couplings to the others by the heat flux, and we gave that sum's delta function a Gaussian's standard deviation of 1.5 meV, which is four spacings of the lower half of the modes. The modes have Bose–Einstein statistics, and the structure is frozen at every temperature. Anharmonicity, the long free paths of sound waves, any electrons' heat and a film's interfaces are left out.", "known_error": "It usually reads low, and it failed its check on films. For about 55 bulk oxide glasses at room temperature, it gave a median 0.8 of the measured value, and 0.65 to 1.1 for eight in ten. About a quarter of those were measured as diffusivities, which we multiplied by our own heat capacities. For 19 oxide and nitride films the median was 0.8 too, but that range was 0.5 to 1.6, and it predicted the changes between one laboratory's films no better than assuming none. In–Zn and In–Ga–Zn oxides read 0.45 to 0.75, and no oxide of Hf or Zr could be checked. Other temperatures are nearly unchecked, and the cold values can be much lower still, as Si₃N₄'s was at 100 K.", "at_300_k_w_per_m_k": 0.945, "along_x_y_and_z_at_300_k_w_per_m_k": [1.05, 0.921, 0.864], "by_temperature_w_per_m_k": {"100 K": 0.465, "150 K": 0.658, "200 K": 0.79, "250 K": 0.88, "300 K": 0.945, "400 K": 1.03, "500 K": 1.08, "600 K": 1.11}}, "dielectric_response": {"method": "Perturbation theory in r²SCAN+rVV10 by our DFT code, on a shifted 2×2×2 mesh, with the ions' part from the harmonic modes at Γ. One soft mode can dominate that part in a cell.", "known_error": "These weren't themselves checked against measurements. In 356 oxide cells both constants were a median 2% above those of a method in VASP, whose static constant erred by about 25% against measured oxides. That one was 1.6 to 1.8 times too high for five of nine films with much La or Zr, and only 0.4 to 0.6 of the four highest measured constants, those of Nb₂O₅, SrTa₂O₆, LaLuO₃ and a bismuth borate.", "electronic_dielectric_constant": 2.44, "static_dielectric_constant": 5.99, "mean_born_charges_e": {"Al": 2.74, "B": 2.14, "Mg": 2.04, "O": -1.65, "Si": 3.08}}, "run_times": ["r²SCAN+rVV10 relaxation, perturbation theory with a field and Allen–Feldman sums in our DFT code (99 atoms): 359 s on 16 vCPUs (AMD EPYC)."]}